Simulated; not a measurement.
{"formula": "Sr13Rh2", "space_group": "P-1", "property": "surface energy and work function", "of": {"face": "(1 0 -3)", "termination": "Sr, with Sr11Rh2 at 0.12 Å beneath it as cut"}, "method": {"name": "r²SCAN on a slab", "program": "dft", "known_error": "In our r²SCAN tests on four faces of Fe and Ni, work functions were 0.25 to 1.0 eV too low, and Fe's mean surface energy matched measurement; other magnets' are untested."}, "notes": ["The slab was started in the crystal's magnetic order, and no other was tried at the face.", "The surface stress is rough: in our test on one face of a metal, it went from 0.8 to 1.9 N/m with the mesh and the thickness.", "The cut breaks 14.5 Sr–Sr (4.11 to 4.37 Å) and 1.7 Sr–Rh (2.93 to 3.02 Å) bonds per nm², for the two new faces together.", "The slab is bare and stoichiometric. A learned potential (PET-OMat) chose its cut and starting positions, from which r²SCAN relaxed it. A reconstruction may have been missed, and no other thickness was tried."], "caution": "Some of these results are doubtful; see the notes after them.", "values": {"surface_energy_J_per_m2": 0.4, "work_function_eV": 2.59, "tensile_surface_stress_averaged_over_directions_N_per_m": 0.3, "outer_atoms_move_out_from_slab_middle_A": {"Sr": -0.12}}, "structure": {"cell": {"a": 7.461, "b": 9.618, "c": 11.368, "alpha": 64.95, "beta": 83.49, "gamma": 82.55}, "sites": [["Sr", "1a", 0, 0, 0], ["Sr", "2i", 0.0839, 0.8537, 0.6963], ["Sr", "2i", 0.1386, 0.7015, 0.3805], ["Sr", "2i", 0.2325, 0.5334, 0.0804], ["Sr", "2i", 0.3028, 0.3758, 0.7681], ["Sr", "2i", 0.3763, 0.2281, 0.4715], ["Sr", "2i", 0.4748, 0.0698, 0.1581], ["Rh", "2i", 0.1921, 0.1146, 0.7326]], "relaxed_in": "r²SCAN", "starting_structure": "a calculated one from the Open Quantum Materials Database", "slab": {"atoms": 60, "thickness_A": 12.1, "surface_cell": {"a": 9.62, "b": 25.14, "gamma": 94.3}}}, "ground_state": {"method": "r²SCAN", "program": "dft", "energy_above_hull_meV_per_atom": 6, "magnetic_order": "ferromagnetic", "kind_of_order_is_decided_in_this_method": false}, "notes_on_the_results": {"notes": ["The atoms of so soft a crystal can stay where the learned potential left them, with forces under the limit, so the outer atoms' moves are unsure.", "Another cut of this face gives 0.41 J/m².", "The remaining notes are on the crystal's structure and ground state.", "The magnetic order is undecided, since a rougher run with opposed spins, which are slight within the atomic spheres, ended near or below parallel spins and wasn't followed up. DFT often gives a metal weak moments that the real one lacks, so this one's may not be real."]}, "run_times": {"this_property": ["The learned potential PET-OMat, first guess at the structure, which DFT may not use (15 atoms): 9 s on 4 vCPUs (AMD EPYC).", "The learned potential PET-OMat, screening and relaxations of candidate slabs, 4 runs (at most 96 atoms): from 43 s (1 face) to 3.0 min (20 faces) on 16 vCPUs, summing to 5.3 min.", "r²SCAN relaxation in a fixed cell, 5 runs (spin-polarised, cell with vacuum): from 9.5 min (30 atoms, 16 k-points, 4 steps) to 35 min (60 atoms, 9 k-points, 4 steps) on 16 vCPUs, summing to 1.9 h.", "r²SCAN relaxation in a fixed cell (60 atoms, 8 k-points, spin-polarised, cell with vacuum, 4 steps): 22 min on 32 vCPUs (Intel Xeon).", "r²SCAN single point, 8 runs (spin-polarised): from 11 min (15 atoms, 396 k-points) to 46 min (60 atoms, 16 k-points, cell with vacuum) on 16 vCPUs, summing to 3.0 h.", "Together these used 91 vCPU-hours.", "These runs were for 5 cuts of its faces together."]}}